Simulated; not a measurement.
{"title": "H₂O breaking the last Si–O back bond of (*O)Si(OH)₃, with a second H₂O as the proton's relay, on α-cristobalite SiO₂(101) with 4.9 single silanols per nm² (after 2 H₂O)", "sort": "cleavage of the last back bond", "process": "chemical etching, by neutral molecules or atoms in a vacuum, with no ions, light or solvent", "equation": "(*O)Si(OH)₃ + H₂O(g) + H₂O(g) → *OH + H₂O(g) + Si(OH)₄(g)", "notation": "A star marks an atom that is bound to the rest of the solid, a dot a dangling bond, and (g) one molecule or atom in the gas.", "surface": "α-cristobalite SiO₂(101) with 4.9 single silanols per nm². The surface had already been through (*O)₃Si(OH) + H₂O(g) → (*O)₂Si(OH)₂ + *OH. Then came (*O)₂Si(OH)₂ + H₂O(g) → (*O)Si(OH)₃ + *OH. Each earlier step gave the lowest such product that a search found, whatever its barrier.", "molecules": ["H₂O, water"], "series": [{"series": "A molecule breaks one of a surface atom's bonds (the etchant: H₂O; the surface: α-cristobalite SiO₂(101) with 4.9 single silanols per nm²; the site: 1; the bond: to *O (a back bond); the atom's end groups: (OH)₃; the atom's bonds to the solid: 1; the earlier steps: 2 × H₂O)", "what_changes": "the proton's relay", "here": "H₂O"}, {"series": "A molecule breaks one of a surface atom's bonds (the etchant: H₂O; the proton's relay: H₂O; the atom's end groups: (OH)₃; the atom's bonds to the solid: 1; the earlier steps: 2 × H₂O; the kind of bond: one to the solid)", "what_changes": "the surface and its site", "here": "α-cristobalite SiO₂(101) with 4.9 single silanols per nm²; site 1; (*O)Si(OH)₃; bond to *O (a back bond)"}, {"series": "A molecule breaks one of a surface atom's bonds (the etchant: H₂O; the proton's relay: H₂O; the surface: α-cristobalite SiO₂(101) with 4.9 single silanols per nm²; the site: 1; the atom's end groups at first: (OH); the kind of bond: one to the solid; the earlier steps' gas: H₂O)", "what_changes": "the number of earlier steps on that atom", "here": "2, (*O)Si(OH)₃, bond to *O (a back bond)"}], "method": {"slab": "The slab was cut from the bulk crystal, with two sheets of tetrahedra. Its lowest layers are held at the bulk's places, and their cut bonds are capped with H. Its top was annealed with the learned potential PET-MAD-S 1.6, and r²SCAN+rVV10 then chose among several forms. For this record DFT relaxed all but the 40 held atoms of the slab's 118 (Si₃₂H₂₀O₆₆), in a periodic cell of 12.86 by 12.86 Å at 99° (1.63 nm²) that is 25 Å high.", "dft": "Plane-wave PAW DFT, with a cutoff of 540 eV (around which the plane waves fade out), the Γ point alone, Gaussian smearing of 0.01 eV and a dipole correction. Each gas is one molecule in a box, at the same cutoff. Structures were converged on r²SCAN+rVV10's own forces, to 0.03 eV/Å unless a doubt says otherwise, by our optimiser, in which a learned potential only chooses the next point. Each energy is then a single point with a search for lower electronic states, magnetic ones included. The values in HSE06-D3(BJ), rev-vdW-DF2, RPBE and ωB97M-V are such single points on r²SCAN+rVV10's structures, and not those methods' own minima or saddles. RPBE has no dispersion term, so can put a state that dispersion binds, as it does a large adsorbed molecule, far too high.", "search": "Paths were searched with the potential PET-MAD (PET-MAD-S 1.6, learned from r²SCAN without spin), with D3(BJ) added. From 1 choice of reacting atoms it relaxed 179 poses with the bonds half made, tried to climb from 26 of them to saddles, and drove the bonds from 16 other starts, and found 20 paths, repeats included. 3 of the lowest paths were then tried in DFT. The record gives one that runs downhill from the gas if there is one, and otherwise the lowest, preferring those without side reactions. Each saddle has a negative curvature in DFT, and was followed down on both sides. A lower path, or another reaction altogether, may exist. Any barrier between the gas and the path's start wasn't searched for in DFT. Beside those counts, a second search from 40 new starts, with another learned potential, offered DFT no further path. The lowest product was also sought by a second search, from new starts. Adsorbed forms were then sought again, by 234 relaxations on PET-MAD, this time also keeping those in which a proton passes to a base. DFT relaxed none of the new forms.", "clusters": "A value “on a cluster” is the slab's in ωB97M-V, plus the named method's less ωB97M-V's on H10O6Si2, which is cut from each structure around the reacting atoms, with H on its 3 cut bonds. A gas is its own cluster. Those runs are the DFT code's, all-electron and scalar-relativistic, with the functionals in x2c-TZVPPall with added diffuse functions, and with no counterpoise correction. CCSD(T) is on restricted Hartree–Fock orbitals, with a frozen core and frozen natural orbitals, in x2c-TZVPPall, and MP2 adds the step to x2c-QZVPPall with diffuse functions, without extrapolating. Whatever the cluster leaves out, such as most of a molecule's binding by dispersion, stays the hybrid's. As a test of the cut, the change from r²SCAN+rVV10 to ωB97M-V in the reaction energy differs by 0.06 eV between cluster and slab, or 8% of that value. The lowest product has a cluster of its own, around its reacting atoms and any other changed bonds, which is cut from the surface before the step too. No test of that cut is given.", "zero_point_terms": "They are harmonic, from the vibrations of 15 atoms at and around the reacting bonds, with all the others held.", "warnings": "The optimiser's points go through the program's interface for dynamics, which can warn of a trajectory's energy whenever the search jumps to an unrelated structure. A real change of electronic state at a given structure shows against its single point, and is then listed as a doubt."}, "known_errors": ["Where 17 saddles from the same search were set against experiments, mostly for small molecules on silicon and metals, r²SCAN+rVV10's energy from the gas was off by 0.38 eV on average (70% of their mean size), and too low in 16. Against seven measured activation energies of eliminations from silanes, halodisilanes and germanes in the gas, r²SCAN+rVV10 with zero-point terms was off by 0.18 eV on average (8%), and missed our mark on the changes between like reactions (0.28 eV off, or about 100% of their mean size). On those molecules ωB97M-V (7%) and CCSD(T) (5%) met our marks. The highest step of one atom's removal didn't predict the measured activation energies of eight whole etches of Si and SiO₂, and missed our mark. Three of those, all by halogens or their atoms, had a stage for which no path to a stable product was found, and the other five were off by 0.8 eV on average (about 80%).", "In a random 44 steps with a whole barrier, a harder search from another seed moved that by a mean 0.04 eV (3%), and lowered no highest saddle by over 0.05 eV, but in two it found only a barrier 0.3 or 0.5 eV (5 or 48%) higher. Of eight with a partial or stray path, it lowered one by 1.05 eV (75% of those barriers' mean). Of 11 with no barrier, it gave a saddle in one. ", "Energies are electronic ones, extrapolated to no smearing, with no zero-point, thermal or entropy terms and no spin–orbit coupling. They hold for this slab and coverage, and the slab's size wasn't varied for this case.", "A lower adsorbed form may still lie nearby. ", "A surface that earlier steps prepared may not be in its lowest form. "], "doubts": ["Some of these results are doubtful; see the notes after them."], "reacting_bonds": {"mechanism_searched": "The reacting Si atom gains OH, and the O atom from which it parts gains H. The proton goes by way of a second H₂O, which takes it and gives up one of its own.", "site_and_mechanism": "by a relay", "bonds_to_form": ["Si81–O119", "O122–H120", "O78–H123"], "bonds_to_break": ["O119–H120", "O122–H123", "Si81–O78"]}, "outcome": "One saddle was found on the path.", "values": [{"quantity": "barrier, for a later part of the step"}, {"quantity": "saddle's energy from the gas, for a later part of the step"}, {"quantity": "reverse barrier, for a part of the step"}, {"quantity": "adsorption energy", "definition": "The energy of the adsorbed complex less that of the reactants apart. It's negative where the gas binds, before it reacts. Only places near the reacting sites were searched.", "eV": {"r²SCAN+rVV10": -1.53, "CCSD(T) on a cluster": -1.35, "HSE06-D3(BJ)": -1.45, "rev-vdW-DF2": -1.43, "RPBE": -0.74, "ωB97M-V": -1.36}, "agreement": "The slab's 4 methods with dispersion agree on the sign, and span 0.17 eV, or 11% of r²SCAN+rVV10's value. RPBE, without dispersion, has the same sign as r²SCAN+rVV10.", "zero_point_term_to_add_eV": {"r²SCAN+rVV10": 0.23}}, {"quantity": "reaction energy", "definition": "The energy of the products apart less that of the reactants apart. It's negative where the step releases energy. The surface after was relaxed from this path's end, and may not be in its lowest form.", "eV": {"r²SCAN+rVV10": 0.74, "CCSD(T) on a cluster": 0.72, "HSE06-D3(BJ)": 0.78, "rev-vdW-DF2": 0.65, "RPBE": -0.09, "ωB97M-V": 0.69}, "agreement": "The slab's 4 methods with dispersion agree on the sign, and span 0.13 eV, or 18% of r²SCAN+rVV10's value. RPBE, without dispersion, has the opposite sign to r²SCAN+rVV10.", "zero_point_term_to_add_eV": {"r²SCAN+rVV10": -0.02}}, {"quantity": "reaction energy to the lowest product found", "definition": "The same equation's energy, to the lowest product of a separate search over sites and conformers, which a learned potential proposed and DFT relaxed. No path to that product was calculated. This case's series take this value. Its route or site: by a relay. In it O78 is bonded to H123 and Si54; H123 is bonded to O78.", "eV": {"r²SCAN+rVV10": 0.66, "CCSD(T) on a cluster": 0.65, "HSE06-D3(BJ)": 0.7, "rev-vdW-DF2": 0.58, "RPBE": -0.14, "ωB97M-V": 0.63}, "agreement": "The slab's 4 methods with dispersion agree on the sign, and span 0.12 eV, or 18% of r²SCAN+rVV10's value. RPBE, without dispersion, has the opposite sign to r²SCAN+rVV10."}, {"quantity": "reaction energy before anything leaves", "definition": "The energy of the path's end less that of the reactants apart.", "eV": {"r²SCAN+rVV10": -1.18, "CCSD(T) on a cluster": -1.05, "HSE06-D3(BJ)": -1.08, "rev-vdW-DF2": -1.12, "RPBE": -0.78, "ωB97M-V": -1.08}, "agreement": "The slab's 4 methods with dispersion agree on the sign, and span 0.10 eV, or 8% of r²SCAN+rVV10's value. RPBE, without dispersion, has the same sign as r²SCAN+rVV10.", "zero_point_term_to_add_eV": {"r²SCAN+rVV10": 0.18}}, {"quantity": "desorption energy of what leaves", "definition": "The energy of the products apart less that of the path's end. It includes the surface's relaxation afterwards, and no barrier to it was searched for.", "eV": {"r²SCAN+rVV10": 1.92, "CCSD(T) on a cluster": 1.76, "HSE06-D3(BJ)": 1.86, "rev-vdW-DF2": 1.77, "RPBE": 0.69, "ωB97M-V": 1.77}, "agreement": "The slab's 4 methods with dispersion agree on the sign, and span 0.15 eV, or 8% of r²SCAN+rVV10's value. RPBE, without dispersion, has the same sign as r²SCAN+rVV10.", "zero_point_term_to_add_eV": {"r²SCAN+rVV10": -0.19}}], "notes": ["No rate is given, since the barrier or the vibrations that were calculated don't support one."], "states": {"about": "All of these are r²SCAN+rVV10's, unless a key names another method. An atom's number is its place in the cell, and a bonded neighbour is any atom within about 1.3 times the sum of the covalent radii, which at a saddle can be a mere contact. Energies count from the surface before the step, with any arriving gas far away. An imaginary wavenumber is from DFT's curvature along a direction that the optimiser's model gave, so its size is a lower limit. Stiff vibrations are the harmonic ones above 1300 cm⁻¹, of the atoms around the reacting bonds alone. A slab's gap and edges are those of the whole thin slab at its k-points, surface states and underside included, so they aren't the material's own. Where a molecule has no bound empty level, its LUMO is a state of its box. The dipole is the whole cell's, and is positive where its positive end is on top.", "in_order": [{"state": "the surface before the step", "is": "a minimum", "lengths_Å": {"Si81–O78": 1.63}, "stiff_vibrations_per_cm": [3454, 3639, 3822], "bonded_neighbours_Å": {"O78": "Si54 1.62, Si81 1.63", "Si81": "O113 1.61, O78 1.63, O105 1.64, O116 1.64"}, "bader_charges_e": {"O78": -1.69, "Si81": 3.33}, "gap_eV": {"r²SCAN+rVV10": 6.64, "HSE06-D3(BJ)": 7.72}, "band_edges_from_the_vacuum_eV": {"r²SCAN+rVV10": {"highest_filled": -8.25, "lowest_empty": -1.61}, "HSE06-D3(BJ)": {"highest_filled": -9.16, "lowest_empty": -1.44}}, "dipole_e_Å": -0.11, "angles_deg": {"Si81–O78–Si54": 143}}, {"state": "the first arriving gas", "is": "a molecule of H₂O", "lengths_Å": {"O119–H120": 0.96}, "stiff_vibrations_per_cm": [1642, 3811, 3913], "bonded_neighbours_Å": {"O119": "H120 0.96, H121 0.96", "H120": "O119 0.96"}, "bader_charges_e": {"O119": -1.13, "H120": 0.57}, "homo_lumo_gap_eV": {"r²SCAN+rVV10": 7.22, "HSE06-D3(BJ)": 7.97}}, {"state": "the second arriving gas", "is": "a molecule of H₂O", "lengths_Å": {"O122–H123": 0.96}, "stiff_vibrations_per_cm": [1642, 3811, 3913], "bonded_neighbours_Å": {"O122": "H123 0.96, H124 0.96", "H123": "O122 0.96"}, "bader_charges_e": {"O122": -1.13, "H123": 0.57}, "homo_lumo_gap_eV": {"r²SCAN+rVV10": 7.22, "HSE06-D3(BJ)": 7.97}}, {"state": "the adsorbed complex", "is": "a minimum off the path, the lowest that was found with the gas whole, which may lie at another site", "energy_eV": -1.53, "lengths_Å": {"O122–H120": 6.45, "O119–H120": 0.98, "O122–H123": 0.96, "O119–H102": 1.61, "O122–H118": 1.63}, "bonded_neighbours_Å": {"H102": "O98 1.01", "H118": "O116 1.00", "O119": "H121 0.97, H120 0.98", "H120": "O119 0.98", "O122": "H123 0.96, H124 0.97", "H123": "O122 0.96"}, "bader_charges_e": {"H102": 0.66, "H118": 0.67, "O119": -1.2, "H120": 0.62, "O122": -1.19, "H123": 0.6, "sum over the atoms from the gas": 0.05}, "gap_eV": {"r²SCAN+rVV10": 6.37, "HSE06-D3(BJ)": 7.53}, "dipole_e_Å": -0.29}, {"state": "the path's start", "is": "a minimum", "energy_eV": -0.14, "lengths_Å": {"Si81–O119": 1.74, "O122–H120": 1.08, "O78–H123": 3.12, "O119–H120": 1.35, "O122–H123": 1.03, "Si81–O78": 1.69}}, {"state": "the saddle", "is": "a saddle", "energy_eV": 0.82, "lengths_Å": {"Si81–O119": 1.72, "O122–H120": 1.0, "O78–H123": 1.21, "O119–H120": 1.65, "O122–H123": 1.25, "Si81–O78": 1.84}, "angles_deg": {"H120–O119–Si81": 95, "O78–Si81–O119": 113, "O119–H120–O122": 151, "H123–O122–H120": 100, "O122–H123–O78": 161, "Si81–O78–H123": 96}, "imaginary_wavenumber_per_cm": 618, "bonded_neighbours_Å": {"O78": "H123 1.21, Si54 1.71, Si81 1.84", "Si81": "O113 1.65, O119 1.72, O105 1.72, O116 1.74, O78 1.84", "O119": "H121 0.96, Si81 1.72", "H120": "O122 1.00", "O122": "H124 0.98, H120 1.00, H123 1.25", "H123": "O78 1.21, O122 1.25"}, "bader_charges_e": {"O78": -1.58, "Si81": 3.33, "O119": -1.4, "H120": 0.65, "O122": -1.21, "H123": 0.64}, "gap_eV": {"r²SCAN+rVV10": 6.27, "HSE06-D3(BJ)": 7.33}, "dipole_e_Å": 0.23}, {"state": "the path's end", "is": "a minimum", "energy_eV": -1.18, "lengths_Å": {"Si81–O119": 1.62, "O122–H120": 0.97, "O78–H123": 0.98, "O119–H120": 3.55, "O122–H123": 3.33, "Si81–O78": 3.93}, "stiff_vibrations_per_cm": [1588, 3444, 3502, 3587, 3654, 3768, 3873, 3887], "bonded_neighbours_Å": {"O78": "H123 0.98, Si54 1.63", "Si81": "O119 1.62, O105 1.63, O116 1.63, O113 1.63", "O119": "H121 0.96, Si81 1.62", "H120": "O122 0.97", "O122": "H124 0.97, H120 0.97", "H123": "O78 0.98"}, "bader_charges_e": {"O78": -1.49, "Si81": 3.33, "O119": -1.43, "H120": 0.62, "O122": -1.2, "H123": 0.65}, "gap_eV": {"r²SCAN+rVV10": 6.47, "HSE06-D3(BJ)": 7.49}, "dipole_e_Å": 0.23}, {"state": "the surface after the step", "is": "a minimum", "lengths_Å": {"O78–H123": 0.97}, "stiff_vibrations_per_cm": [3696], "bonded_neighbours_Å": {"O78": "H123 0.97, Si54 1.62", "H123": "O78 0.97"}, "bader_charges_e": {"O78": -1.49, "H123": 0.65}, "gap_eV": {"r²SCAN+rVV10": 6.47, "HSE06-D3(BJ)": 7.49}, "band_edges_from_the_vacuum_eV": {"r²SCAN+rVV10": {"highest_filled": -7.81, "lowest_empty": -1.34}, "HSE06-D3(BJ)": {"highest_filled": -8.71, "lowest_empty": -1.23}}, "dipole_e_Å": 0.2}, {"state": "the first leaving gas", "is": "a molecule of H₂O", "lengths_Å": {"O122–H120": 0.96}, "stiff_vibrations_per_cm": [1642, 3810, 3911], "bonded_neighbours_Å": {"H120": "O122 0.96", "O122": "H120 0.96, H124 0.96"}, "bader_charges_e": {"H120": 0.57, "O122": -1.13}, "homo_lumo_gap_eV": {"r²SCAN+rVV10": 7.22, "HSE06-D3(BJ)": 7.97}}, {"state": "the second leaving gas", "is": "a molecule of SiH₄O₄", "lengths_Å": {"Si81–O119": 1.63}, "stiff_vibrations_per_cm": [3884, 3885, 3887, 3888], "bonded_neighbours_Å": {"Si81": "O116 1.63, O119 1.63, O113 1.63, O105 1.63", "O119": "H121 0.96, Si81 1.63"}, "bader_charges_e": {"Si81": 3.33, "O119": -1.43}, "homo_lumo_gap_eV": {"r²SCAN+rVV10": 7.24, "HSE06-D3(BJ)": 7.96}}]}, "structures": {"about": "Positions in Å of the reacting groups and the atoms that hold them, with the vacuum along +z. The minima and saddles are r²SCAN+rVV10's. The slab is periodic in its plane, so two bonded atoms may be printed a cell apart.", "the path's start": "Si54 4.56 0.34 11.43; O78 5.60 0.32 12.68; Si81 5.72 -0.36 14.22; O105 4.13 0.07 14.75; H109 3.44 -0.58 14.53; O113 5.43 -1.98 14.49; H115 6.07 -2.63 14.17; O116 7.44 -0.66 13.84; H118 7.93 -1.13 14.52; O119 6.29 0.63 15.54; H120 6.72 1.82 15.05; H121 5.53 0.80 16.11; O122 7.05 2.69 14.51; H123 7.73 2.30 13.84; H124 6.29 3.03 14.00", "the saddle": "Si54 4.66 0.31 11.50; O78 5.74 0.34 12.81; Si81 5.62 -0.46 14.46; O105 3.96 -0.03 14.62; H109 3.30 -0.71 14.39; O113 5.28 -2.08 14.49; H115 6.01 -2.67 14.27; O116 7.34 -0.70 14.44; H118 7.68 -0.72 15.34; O119 5.93 0.61 15.77; H120 6.62 1.80 14.84; H121 5.11 0.89 16.19; O122 6.82 2.19 13.94; H123 6.34 1.32 13.19; H124 6.22 2.95 13.83", "the path's end": "Si54 4.58 0.44 11.26; O78 5.63 0.62 12.50; Si81 6.59 -1.60 15.60; O105 6.18 -0.11 15.09; H109 5.85 0.01 14.17; O113 5.38 -2.62 15.20; H115 5.65 -3.45 14.77; O116 7.91 -2.27 14.90; H118 8.80 -1.99 15.14; O119 6.89 -1.47 17.19; H120 7.27 1.55 15.36; H121 6.33 -0.88 17.70; O122 8.13 1.92 15.09; H123 6.57 0.83 12.35; H124 8.04 2.87 14.99"}, "notes_on_the_results": {"doubts": ["The path's start lies 1.38 eV above the adsorbed complex. No path up to it was converged, so a higher saddle may lie there.", "At the path's start O119–H120 parted already. No saddle was located for that, and one may lie higher."]}, "run_times": ["search for the lowest product with the learned potential PET-MAD and D3(BJ), 4 runs (115 to 124 atoms): 298 to 684 s each on 16 vCPUs (AMD EPYC, Intel Xeon).", "r²SCAN+rVV10 relaxation, with the learned potential PET-MAD choosing the steps, 22 runs (112 to 124 atoms): 31 to 195 s each on 16 vCPUs (AMD EPYC, Intel Xeon).", "r²SCAN+rVV10 single point, with a search for lower electronic states, 25 runs (112 to 124 atoms): 34 to 171 s each on 16 vCPUs (AMD EPYC, Intel Xeon).", "r²SCAN+rVV10 relaxation of a molecule in the DFT code, with the learned potential PET-MAD choosing the steps, 4 runs (3 to 9 atoms): 9 to 33 s each on 8 vCPUs (AMD EPYC).", "r²SCAN+rVV10 single point of a molecule in the DFT code, with a search for lower electronic states, 4 runs (3 to 9 atoms): 13 to 22 s each on 8 vCPUs (AMD EPYC).", "relaxations with the learned potential PET-MAD and D3(BJ) (118 atoms): 984 s on 8 vCPUs (AMD EPYC).", "search for the step's paths with the learned potential PET-MAD and D3(BJ) (124 atoms): 5,843 s on 16 vCPUs (AMD EPYC).", "starts for a second search with the learned potential PET-MAD and D3(BJ) (124 atoms): 583 s on 8 vCPUs (AMD EPYC).", "searches for saddles and their ends with a learned potential, and not DFT (124 atoms): 273 s on one shared H100.", "r²SCAN+rVV10 search for saddles and their ends in the DFT code, with the learned potential PET-MAD choosing the steps (124 atoms): 510 s on 16 vCPUs (AMD EPYC).", "first guesses at the step's saddles with the learned potential PET-MAD and D3(BJ) (121 atoms): 542 s on 16 vCPUs (AMD EPYC).", "relaxations with a learned potential, and not DFT (112 atoms): 25 s on one shared H100.", "checks of the proposed structures with the learned potential PET-MAD and D3(BJ) (121 atoms): 76 s on 8 vCPUs (AMD EPYC).", "rev-vdW-DF2 single point, with a search for lower electronic states, 2 runs (112 to 118 atoms): 31 to 38 s each on 16 vCPUs (AMD EPYC).", "RPBE single point, with a search for lower electronic states, 2 runs (112 to 118 atoms): 19 s each on 16 vCPUs (AMD EPYC).", "HSE06-D3(BJ) single point, with a search for lower electronic states, 2 runs (112 to 118 atoms): 17 to 21 s each on one H200.", "ωB97M-V single point, with a search for lower electronic states, 2 runs (112 to 118 atoms): 24 to 26 s each on one H200.", "rev-vdW-DF2 single point of a molecule in the DFT code, with a search for lower electronic states, 3 runs (3 to 9 atoms): 9 to 14 s each on 8 vCPUs (AMD EPYC).", "RPBE single point of a molecule in the DFT code, with a search for lower electronic states, 3 runs (3 to 9 atoms): 6 to 7 s each on 8 vCPUs (AMD EPYC).", "HSE06-D3(BJ) single point of a molecule in the DFT code, with a search for lower electronic states, 3 runs (3 to 9 atoms): 11 to 20 s each on 8 vCPUs (AMD EPYC).", "ωB97M-V single point of a molecule in the DFT code, with a search for lower electronic states, 3 runs (3 to 9 atoms): 28 to 46 s each on 8 vCPUs (AMD EPYC).", "rev-vdW-DF2 single points on 4 structures in the DFT code, with a search for lower electronic states (124 atoms): 127 s on 16 vCPUs (AMD EPYC).", "RPBE single points on 4 structures in the DFT code, with a search for lower electronic states (124 atoms): 105 s on 16 vCPUs (AMD EPYC).", "HSE06-D3(BJ) single points on 4 structures in the DFT code, with a search for lower electronic states (124 atoms): 49 s on one H200.", "ωB97M-V single points on 4 structures in the DFT code, with a search for lower electronic states (124 atoms): 115 s on one H200.", "r²SCAN+rVV10 force constants by finite differences in the DFT code, 5 runs (112 to 124 atoms): 117 to 655 s each on 16 vCPUs (AMD EPYC).", "r²SCAN+rVV10 force constants by finite differences in the DFT code, 3 runs (3 to 9 atoms): 32 to 176 s each on 8 vCPUs (AMD EPYC).", "search for adsorbed complexes with the learned potential PET-MAD and D3(BJ), 2 runs (124 atoms): 1,039 to 1,225 s each on 16 vCPUs (AMD EPYC).", "single points of a molecule or a capped cluster in HSE06-D3(BJ), ωB97M-V, r²SCAN+rVV10, in a triple-zeta basis, in the DFT code, 9 runs (3 to 18 atoms): 2 to 9 s each on 8 vCPUs (AMD EPYC, AMD EPYC 9755).", "CCSD(T) of a molecule or a capped cluster in a triple-zeta basis, with MP2 in a quadruple-zeta one, in the DFT code, 4 runs (12 to 18 atoms): 30 to 65 s each on 16 vCPUs (AMD EPYC).", "CCSD(T) of a molecule or a capped cluster in a triple-zeta basis, with MP2 in a quadruple-zeta one, in the DFT code, 5 runs (3 to 9 atoms): 3 to 20 s each on 8 vCPUs (AMD EPYC, AMD EPYC 9755)."]}